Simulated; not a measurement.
{"formula": "Ag2HfTeO6", "space_group": "R3", "property": "phonon spectrum", "method": {"name": "harmonic phonons by finite displacements in r²SCAN", "program": "Our DFT code for the forces and phonopy 4.13 for the interpolation, with our own scripts for the force constants and sums", "known_error": "In our tests of r²SCAN, 11 of 136 crystals with a measured structure had an imaginary mode, and in 7 crystals whose lowest mode was at 20i to 73i cm⁻¹, VASP's lay within 9 cm⁻¹ of it."}, "notes": ["The force constants are from frozen waves at 4 distinct wavevectors, on a superlattice that is at least 10 Å across.", "The LO–TO splitting is from Born charges and ε∞ found by perturbation theory in our DFT code with r²SCAN.", "The optical frequencies at Γ are without the shift of the longitudinal modes.", "The zone's boundary is listed only where a wave doubles the cell.", "The dispersion's lines are in the reciprocal axes of the conventional cell, and run from Γ up to the wave that doubles the primitive cell. A point with * is interpolated, which is least sure for the lowest branches, and can make a real mode imaginary. At ζ = 0 the longitudinal modes have their shift for that direction.", "A negative frequency is an imaginary one.", "Wavevectors q are in the reciprocal axes of the conventional cell.", "The values leave out spin–orbit coupling.", "The remaining notes are on the crystal's structure and ground state.", "r²SCAN puts Cu's and Ag's filled d levels too high, so such a compound's gap is typically 0.8 to 1.5 eV too narrow, and can close."], "caution": "Some of these results are doubtful; see the notes after them.", "values": {"has_imaginary_modes": true, "most_imaginary_frequency_cm-1": -14, "most_imaginary_at": "q = (0, 0, 3/2)", "highest_frequency_cm-1": 676, "optical_frequencies_at_gamma_cm-1": [73, 73, 76, 86, 86, 101, 105, 189, 189, 242, 242, 269, 278, 322, 322, 428, 428, 497, 497, 498, 525, 525, 570, 622, 622, 626, 667], "highest_longitudinal_frequency_at_gamma_cm-1": 668, "frequencies_at_zone_boundary_cm-1": {"q = (0, 0, 3/2)": [-14, -14, 64, 64, 68, 82, 91, 91, 100, 123, 193, 193, 242, 242, 262, 286, 321, 321, 424, 424, 503, 503, 531, 531, 537, 619, 619, 620, 636, 669], "q = (0, 1/2, 1)": [33, 47, 62, 63, 65, 76, 81, 99, 123, 159, 192, 198, 239, 246, 247, 256, 308, 338, 440, 450, 489, 508, 531, 548, 572, 588, 624, 631, 647, 664], "q = (1/2, 0, 1/2)": [34, 46, 58, 66, 75, 80, 80, 96, 118, 160, 193, 198, 234, 241, 248, 262, 304, 344, 433, 455, 481, 501, 536, 539, 567, 592, 625, 631, 645, 676]}, "dispersion_cm-1": {"(ζ, 0, 0)": {"ζ = 0": [0, 0, 0, 73, 73, 76, 86, 92, 101, 105, 189, 190, 242, 259, 269, 278, 322, 337, 428, 460, 497, 498, 521, 525, 570, 590, 623, 626, 667, 667], "ζ = 3/4*": [25, 44, 63, 69, 71, 79, 84, 93, 111, 126, 197, 198, 237, 246, 258, 271, 313, 337, 429, 447, 489, 509, 529, 539, 567, 589, 623, 626, 639, 671], "ζ = 1*": [-13, -11, 63, 66, 66, 77, 90, 90, 100, 128, 191, 193, 242, 242, 263, 285, 320, 323, 422, 428, 502, 502, 526, 532, 537, 619, 621, 621, 635, 669], "ζ = 3/2": [33, 47, 62, 63, 65, 76, 81, 99, 123, 159, 192, 198, 239, 246, 247, 256, 308, 338, 440, 450, 489, 508, 531, 548, 572, 588, 624, 631, 647, 664]}, "(ζ, ζ, 0)": {"ζ = 0": [0, 0, 0, 73, 73, 76, 86, 92, 101, 105, 189, 190, 242, 259, 269, 278, 322, 337, 428, 460, 497, 498, 521, 525, 570, 590, 623, 626, 667, 667], "ζ = 1/24*": [-5, 11, 27, 73, 73, 76, 86, 94, 101, 105, 189, 191, 242, 257, 268, 277, 321, 338, 428, 459, 494, 500, 521, 527, 569, 589, 623, 627, 664, 670], "ζ = 1/3*": [43, 56, 63, 66, 69, 78, 92, 96, 116, 167, 183, 199, 229, 234, 261, 266, 301, 342, 432, 457, 489, 495, 538, 546, 560, 594, 625, 635, 650, 665], "ζ = 1/2": [33, 47, 62, 63, 65, 76, 81, 99, 123, 159, 192, 198, 239, 246, 247, 256, 308, 338, 440, 450, 489, 508, 531, 548, 572, 588, 624, 631, 647, 664]}, "(0, 0, ζ)": {"ζ = 0": [0, 0, 0, 73, 73, 77, 86, 86, 102, 139, 189, 189, 242, 242, 270, 279, 322, 322, 428, 428, 497, 497, 525, 525, 537, 622, 623, 623, 634, 668], "ζ = 3/4*": [-11, -8, 52, 68, 69, 76, 89, 89, 100, 132, 190, 192, 242, 242, 265, 283, 320, 323, 423, 429, 500, 500, 524, 531, 537, 620, 621, 622, 635, 669], "ζ = 11/8*": [-14, -13, 64, 64, 68, 81, 91, 91, 100, 123, 193, 193, 242, 242, 262, 286, 321, 322, 423, 425, 503, 503, 530, 532, 537, 618, 619, 620, 636, 669], "ζ = 3/2": [-14, -14, 64, 64, 68, 82, 91, 91, 100, 123, 193, 193, 242, 242, 262, 286, 321, 321, 424, 424, 503, 503, 531, 531, 537, 619, 619, 620, 636, 669]}}, "density_of_states": {"bin_width_cm-1": 40, "percent_of_modes": [4, 16, 10, 3, 6, 4, 10, 3, 3, 0, 4, 3, 7, 7, 6, 8, 6], "percent_imaginary": 0.1}, "mean_frequency_cm-1": null, "zero_point_energy_meV_per_atom": null, "vibrational_entropy_J_per_K_mol_atoms": null, "isochoric_heat_capacity_J_per_K_mol_atoms": null}, "structure": {"cell": {"a": 5.444, "c": 16.259}, "sites": [["Ag", "3a", 0, 0, 0], ["Ag", "3a", 0, 0, 0.2729], ["Hf", "3a", 0, 0, 0.4749], ["Te", "3a", 0, 0, 0.7951], ["O", "9b", 0.0625, 0.6991, 0.5335], ["O", "9b", 0.0658, 0.344, 0.398]], "relaxed_in": "r²SCAN", "starting_structure": "a calculated one, made by putting other elements into a structure from the Materials Project or the Crystallography Open Database and relaxing it with the learned potential PET-OMat"}, "ground_state": {"method": "r²SCAN", "program": "our DFT code", "energy_above_hull_meV_per_atom": 42, "magnetic_order": "none"}, "notes_on_the_results": {"notes": ["There are imaginary modes at 1 of the 4 wavevectors that were calculated. The lowest calculated mode is 14i cm⁻¹ at q = (0, 0, 3/2). It has 34% of its kinetic energy on Hf, 25% on Ag, 24% on Te and 18% on O, and moves the atoms mostly perpendicular to c. So the crystal would probably distort at 0 K, unless zero-point motion prevents it. Heat can make such a structure stable, which harmonic phonons can't show.", "The sums over the modes don't count as values, since they need every mode to be real. With every imaginary mode taken as a real one of the same size, the sums over the zone give a mean frequency of 317 cm⁻¹, a zero-point energy of 58.9 meV per atom, and at 298 K an entropy of 25.8 and a heat capacity of 19.7 J/(K·mol of atoms). The lowest gap in the spectrum runs from 167 to 183 cm⁻¹."]}, "run_times": {"this_property": ["Our DFT code, r²SCAN single point, 21 runs (10 atoms, 200 k-points): 21 to 35 s each on 4 vCPUs (AMD EPYC), summing to 10 min.", "Our DFT code, r²SCAN single point, 72 runs (20 atoms, 100 k-points): 16 to 24 s each on 16 vCPUs (AMD EPYC), summing to 21 min.", "Our DFT code, r²SCAN DFPT permittivity and Born charges with their ground state (10 atoms, 196 k-points, further k-points of its own for the field's response): 37 s on 16 vCPUs (AMD EPYC).", "phonopy, phonon spectrum and thermal properties from given force constants (10 atoms): 4 s on 4 vCPUs (AMD EPYC).", "phonopy, phonon density of states from given force constants (10 atoms): 3 s on 4 vCPUs (AMD EPYC).", "phonopy, phonon dispersion from given force constants (10 atoms): 2 s on 4 vCPUs (AMD EPYC).", "Together these used 6.5 vCPU-hours."]}}